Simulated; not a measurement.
{"formula": "AgZnAsS3", "space_group": "Cc", "property": "Seebeck coefficient against doping and temperature", "of": {"carriers": "holes"}, "method": {"name": "Boltzmann equation at a constant relaxation time, on HSE06's bands with spin–orbit coupling, as our own script fitted them to its levels and r²SCAN's", "program": "The DFT code and BoltzTraP2 26.3.1", "known_error": "In our only tests with gaps over 1 eV in r²SCAN, on three oxides and TiCoSb, whose gaps reach 2.2 eV, it fell short of all 14 measured coefficients, typically by a third."}, "notes": ["BoltzTraP2 interpolated the bands from 389 k-points that symmetry leaves distinct, and misses further points near the edges by about 3 meV.", "Each mass is that of one parabolic band with as many holes and the same conductivity or Seebeck coefficient.", "The values without an axis are for grains of all orientations side by side. In so low a symmetry the axes are the conductivity's principal ones, which are found anew at each doping and temperature.", "While one sign of carrier conducts, the coefficient depends on how the relaxation time changes with energy, and not on its length. The second set of values has scattering in proportion to the density of states, which in doped crystals missed measurements by more, nearly always falling short, and sometimes had the wrong sign.", "The highest power factor is sought among the dopings of 10¹⁷ to 10²¹ per cm³ that give the coefficient the carriers' own sign, and leave the Fermi level within 0.5 eV of the gap.", "Doping only moves the Fermi level in the static crystal's bands, which is crude at 10²¹ per cm³. Phonon drag and polarons are left out, and whether the crystal can be so doped or so heated isn't calculated.", "The remaining notes are on the crystal's structure and ground state.", "r²SCAN puts Cu's and Ag's filled d levels too high, so such a compound's gap is typically 0.6 to 1.1 eV too narrow, and can close."], "values": {"net_doping_per_cm3": [1e+18, 1e+19, 1e+20, 1e+21], "seebeck_coefficient_microvolt_per_K": {"300 K": [600, 402, 212, 72], "600 K": [693, 495, 299, 123], "900 K": [743, 544, 347, 159]}, "seebeck_coefficient_with_scattering_by_density_of_states_microvolt_per_K": {"300 K": [539, 343, 159, 12], "600 K": [626, 428, 233, 55], "900 K": [679, 481, 284, 97]}, "seebeck_coefficient_by_axis_microvolt_per_K": {"best conducting": {"300 K": [601, 403, 213, 69], "600 K": [690, 492, 296, 118], "900 K": [737, 538, 341, 150]}, "second": {"300 K": [590, 393, 202, 68], "600 K": [687, 489, 294, 125], "900 K": [746, 547, 351, 167]}, "third": {"300 K": [610, 413, 222, 84], "600 K": [708, 510, 314, 137], "900 K": [758, 559, 362, 172]}}, "conductivity_over_relaxation_time_1e18_per_ohm_m_s": {"300 K": [0.023, 0.23, 2.2, 19], "600 K": [0.019, 0.19, 1.8, 15], "900 K": [0.014, 0.14, 1.4, 12]}, "conductivity_over_relaxation_time_by_axis_1e18_per_ohm_m_s": {"best conducting": {"300 K": [0.04, 0.4, 4.0, 33], "600 K": [0.033, 0.33, 3.2, 26], "900 K": [0.025, 0.25, 2.4, 20]}, "second": {"300 K": [0.016, 0.16, 1.6, 12], "600 K": [0.013, 0.13, 1.2, 9.6], "900 K": [0.0095, 0.095, 0.93, 7.8]}, "third": {"300 K": [0.011, 0.11, 1.2, 11], "600 K": [0.01, 0.1, 1.0, 9.2], "900 K": [0.0086, 0.086, 0.84, 7.5]}}, "fermi_level_below_the_valence_band_top_eV": {"300 K": [-0.11, -0.05, 0.02, 0.14], "600 K": [-0.29, -0.17, -0.05, 0.11], "900 K": [-0.5, -0.32, -0.14, 0.07]}, "conductivity_mass_in_electron_masses": {"300 K": [1.2, 1.2, 1.3, 1.5], "600 K": [1.5, 1.5, 1.5, 1.9], "900 K": [2.0, 2.0, 2.0, 2.4]}, "seebeck_mass_in_electron_masses": {"300 K": [2.3, 2.3, 2.3, 2.5], "600 K": [2.3, 2.3, 2.4, 2.3], "900 K": [2.3, 2.3, 2.3, 2.2]}, "highest_power_factor_over_relaxation_time_1e10_W_per_m_K2_s": {"300 K": 12, "600 K": 25, "900 K": 30}, "doping_at_that_power_factor_per_cm3": {"300 K": 3e+20, "600 K": 5e+20, "900 K": 7e+20}, "seebeck_coefficient_at_that_power_factor_microvolt_per_K": {"300 K": 139, "600 K": 166, "900 K": 183}, "gap_of_these_bands_eV": 2.87}, "structure": {"cell": {"a": 6.578, "b": 11.089, "c": 7.619, "beta": 115.04}, "sites": [["Ag", "4a", 0, 0.0425, 0], ["Zn", "4a", 0.0293, 0.2865, 0.5298], ["As", "4a", 0.4974, 0.1364, 0.5012], ["S", "4a", 0.379, 0.3708, 0.1547], ["S", "4a", 0.423, 0.2706, 0.7038], ["S", "4a", 0.4261, 0.0338, 0.1248]], "relaxed_in": "r²SCAN", "starting_structure": "a calculated one from the Alexandria database"}, "ground_state": {"method": "r²SCAN", "program": "dft", "energy_above_hull_meV_per_atom": 35, "magnetic_order": "none"}, "notes_on_the_results": {"notes": ["The bands are r²SCAN's, corrected by a fit to HSE06's own levels at 51 k-points. Near the edges the fit misses a point that is left out of it by about 7 meV, on average.", "The bands have a gap of 2.87 eV, against a gap of 2.30 eV in r²SCAN with spin–orbit coupling.", "Within 0.3 eV of their top, the valence bands have maxima at a point near k = (0.15, 0.99, 0.22) (2 valleys), at the zone-boundary point k = (0, 0, 0.5) (one valley, 0.17 eV lower) and at the zone-boundary point k = (0, 0, 0.5) (one valley, 0.19 eV lower). Here k is in the reciprocal axes of the conventional cell. Valleys with a barrier of under 15 meV between them count as one."]}, "run_times": {"this_property": ["r²SCAN+SOC single point with band energies, 8 runs (12 atoms, 36 k-points): from 14 s (bands at 29 k-points) to 64 s (bands at 79 k-points) on 16 vCPUs, summing to 4.7 min.", "Gaussian-process model of a hybrid's correction to the bands, 4 runs: 2 to 5 s each on 4 vCPUs (AMD EPYC), summing to 13 s.", "HSE06+SOC single point with band energies, 3 runs (12 atoms, 20 k-points, light settings): from 4.1 min (bands at 12 k-points) to 7.5 min (bands at 18 k-points) on 16 vCPUs (Intel Xeon), summing to 17 min.", "BoltzTraP2, band interpolation and Boltzmann transport (12 atoms, 22 bands, 389 irreducible k-points): 9 s on 4 vCPUs (AMD EPYC).", "BoltzTraP2, band interpolation and search for valleys (12 atoms, 22 bands, 389 irreducible k-points): 4 s on 4 vCPUs (AMD EPYC).", "Together these used 5.8 vCPU-hours."]}}